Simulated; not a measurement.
{"formula": "SrZnSn(PO4)2", "space_group": "P-1", "property": "spin–orbit splittings at the band edges", "method": {"name": "r²SCAN with spin–orbit coupling", "program": "dft", "known_error": "In our tests on 11 semiconductors with no atom heavier than tellurium, r²SCAN's split-off energies were typically 5% under the measured ones (in Carrier and Wei, arXiv:cond-mat/0403409), while its gaps are usually too narrow, and its spin splittings have had only one test against measurement (Sakano et al., arXiv:1205.3005)."}, "notes": ["The bands, and so the gap, were made self-consistent with spin–orbit coupling, with no atom moved.", "The crystal has an inversion, which with time reversal keeps every level twofold, so no band's spins are split.", "Coordinates of k are in the reciprocal axes of the conventional cell.", "The remaining notes are on the crystal's structure and ground state.", "The gap in r²SCAN is typically 20 to 30% too narrow, by our tests."], "structure": {"cell": {"a": 5.343, "b": 8.291, "c": 9.474, "alpha": 109.89, "beta": 106.34, "gamma": 93.36}, "sites": [["Sr", "2i", 0.1144, 0.2622, 0.5089], ["Zn", "2i", 0.399, 0.6959, 0.8895], ["Sn", "2i", 0.0083, 0.8383, 0.1144], ["P", "2i", 0.1807, 0.5184, 0.245], ["P", "2i", 0.4513, 0.9776, 0.7365], ["O", "2i", 0.0516, 0.6052, 0.9014], ["O", "2i", 0.1328, 0.7083, 0.2697], ["O", "2i", 0.1704, 0.4918, 0.3937], ["O", "2i", 0.2441, 0.0419, 0.6331], ["O", "2i", 0.3048, 0.8215, 0.7501], ["O", "2i", 0.3061, 0.0676, 0.3169], ["O", "2i", 0.4473, 0.4982, 0.2125], ["O", "2i", 0.4055, 0.8735, 0.0958]], "relaxed_in": "r²SCAN", "starting_structure": "a calculated one from the Alexandria database"}, "values": {"r²SCAN_gap_without_the_coupling_eV": 3.85, "r²SCAN_gap_with_the_coupling_eV": 3.84, "valence_top_at": "zone-boundary point k = (0.5, −0.5, 0)", "conduction_bottom_at": "zone-boundary point k = (0.5, −0.5, 0)", "valence_spin_splitting_meV": 0, "valence_spin_splitting_coefficient_α_eV_Å": 0, "conduction_spin_splitting_meV": 0, "conduction_spin_splitting_coefficient_α_eV_Å": 0}, "ground_state": {"method": "r²SCAN", "program": "dft", "energy_above_hull_meV_per_atom": 38, "magnetic_order": "none"}, "notes_on_the_results": {"notes": ["Without the coupling, neither edge is a threefold level that lies clear of the other bands, so no split-off energy is given."]}, "run_times": {"this_property": ["r²SCAN+SOC single point with band energies (26 atoms, 36 k-points, with a search for the band edges over many further k-points): 40 s on 16 vCPUs (AMD EPYC)."]}}